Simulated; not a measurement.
{"formula": "La2ScTiO6", "space_group": "P2_1/c", "property": "band gap", "method": {"name": "HSE06, without phonons or spin–orbit coupling", "program": "dft", "known_error": "In our tests on seven magnetic oxides of Ti or V, HSE06's gap was 0.9 to 2.2 eV wider than the measured one."}, "notes": ["The least direct gap is taken within one spin.", "HSE06 can hold up moments and open a false gap in a compound that is really a metal, as many with one d electron or a mixed valence are.", "Coordinates of k are in the reciprocal axes of the conventional cell.", "The remaining notes are on the crystal's structure and ground state.", "r²SCAN+U can choose the wrong magnetic order, or give one to a crystal that really has none.", "A U can give moments to a compound with one d electron that really has none, as it does the metal SrVO₃, and VO₂, whose ions really pair."], "caution": "The crystal's structure or ground state is in some doubt; see the notes after the results.", "structure": {"cell": {"a": 5.665, "b": 5.725, "c": 9.752, "beta": 124.97}, "sites": [["La", "4e", 0.2623, 0.0487, 0.7521], ["Sc", "2a", 0, 0, 0], ["Ti", "2d", 0.5, 0, 0.5], ["O", "4e", 0.162, 0.0199, 0.2539], ["O", "4e", 0.2524, 0.7006, 0.045], ["O", "4e", 0.3456, 0.2062, 0.0509]], "relaxed_in": "r²SCAN+U (U = 1.4 eV on Ti)", "starting_structure": "a calculated one from the Alexandria database"}, "values": {"band_gap_eV": 2.13, "gap_type": "indirect", "valence_top_at": "zone-boundary point k = (0.5, 0.5, 0)", "conduction_bottom_at": "Γ", "least_direct_gap_eV": 2.26, "least_direct_gap_at": "Γ", "sizes_of_the_largest_moments_within_atomic_spheres_μB": {"Ti": 0.67}}, "ground_state": {"method": "r²SCAN+U", "program": "dft", "energy_above_hull_meV_per_atom": 3, "band_gap_eV": 1.23, "magnetic_order": "ferromagnetic", "kind_of_order_is_decided_in_this_method": false}, "notes_on_the_results": {"notes": ["Both edges belong to the majority spin.", "The remaining notes are on the crystal's structure and ground state.", "The magnetic order is undecided, since the lowest states are too close to rank with confidence.", "The gap depends on the order: in r²SCAN+U and on the same k-points, another state, with opposed spins and no net moment, has a gap that is 0.15 eV wider."]}, "run_times": {"this_property": ["HSE06 single point with band energies (20 atoms, 36 k-points, bands at 10 k-points, spin-polarised): 1.7 min on 16 vCPUs (AMD EPYC)."]}}